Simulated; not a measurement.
{"formula": "BaDy2Te4", "space_group": "Pnma", "property": "band gap", "method": {"name": "HSE06, without phonons or spin–orbit coupling, but for the values that name the coupling", "program": "our DFT code", "known_error": "In our tests on six semiconductors with 4f electrons in the core, HSE06's gap was narrower than the measured one, mostly an edge of absorption, by 0.35 eV on average and by up to 0.6."}, "notes": ["Real 4f levels can lie within the gap, and absorb light below it.", "The remaining notes are on the crystal's structure and ground state.", "Dy is calculated as trivalent, with its 4f electrons held in the core, so their moment and levels are left out. Its PAW file is pslibrary's, regenerated with an added f projector that was set by agreement with VASP.", "The ground state's values with spin–orbit coupling are our DFT code's without it, plus the changes that VASP finds in r²SCAN, since our DFT code can't add it with our PAW files that hold 4f electrons in the core."], "caution": "The crystal's structure or ground state is in some doubt; see the notes after the results.", "values": {"band_gap_eV": 1.34, "gap_type": "direct", "valence_top_at": "Γ", "conduction_bottom_at": "Γ", "least_direct_gap_eV": 1.34, "band_gap_with_spin_orbit_eV": 1.12, "least_direct_gap_with_spin_orbit_eV": 1.12}, "structure": {"cell": {"a": 13.686, "b": 4.445, "c": 16.159}, "sites": [["Ba", "4c", 0.2385, 0.25, 0.1697], ["Dy", "4c", 0.059, 0.25, 0.3907], ["Dy", "4c", 0.0813, 0.25, 0.9036], ["Te", "4c", 0.0911, 0.25, 0.5765], ["Te", "4c", 0.2955, 0.25, 0.8395], ["Te", "4c", 0.3725, 0.25, 0.529], ["Te", "4c", 0.4727, 0.25, 0.284]], "relaxed_in": "r²SCAN+rVV10", "starting_structure": "a measured one from the Crystallography Open Database"}, "ground_state": {"method": "r²SCAN+rVV10", "program": "our DFT code", "energy_above_hull_meV_per_atom": 0, "band_gap_eV": 1.02, "band_gap_with_spin_orbit_eV": 0.8, "magnetic_order_without_4f_moments": "none"}, "notes_on_the_results": {"notes": ["The gap with spin–orbit coupling is HSE06's, less the 0.22 eV that the coupling takes from the gap in VASP's r²SCAN on this structure. That is only an estimate, and may be too wide, since VASP's band edges weren't searched for. The least direct gap with it is estimated in the same way. The coupling can't be added in our DFT code, since our PAW files with 4f electrons in the core are only scalar-relativistic.", "The remaining notes are on the crystal's structure and ground state.", "The ground state's band edges weren't searched for again with spin–orbit coupling, so its gap with that may be too wide."]}, "run_times": {"this_property": ["Our DFT code, HSE06 single point with band energies (28 atoms, 6 k-points, bands at 5 k-points): 6.4 min on 32 vCPUs (Intel Xeon)."]}}